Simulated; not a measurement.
{"formula": "Ru2OF5", "space_group": "P3_121", "property": "band gap and magnetic moments under pressure", "method": {"name": "r²SCAN, from cells of slightly less and more volume with the shape and atoms relaxed, at 0 K", "program": "dft", "known_error": "In our tests of r²SCAN on nine mostly stiff crystals without moments, the gap's dE/d ln V was on average 1.0 eV from the measured one and its dE/dP 7 meV per GPa, though a soft crystal's error per GPa can be many times that, and those tests say nothing of a magnet's slopes."}, "notes": ["The remaining notes are on the crystal's structure and ground state.", "r²SCAN can choose the wrong magnetic order, or give one to a crystal that really has none."], "caution": "Some of these results are doubtful; see the notes after them.", "structure": {"cell": {"a": 4.938, "c": 13.73}, "sites": [["Ru", "6c", 0.0181, 0.3255, 0.921], ["O", "3a", 0.9439, 0, "1/3"], ["F", "3b", 0.6938, 0, "5/6"], ["F", "6c", 0.0025, 0.6522, 0.4976], ["F", "6c", 0.3091, 0.6524, 0.3307]], "relaxed_in": "r²SCAN", "starting_structure": "a guess, made by putting other elements into another crystal's structure, and relaxing or resizing it with learned potentials"}, "values": {"gap_slope_with_pressure_meV_per_GPa": 4.8, "gap_slope_with_log_volume_eV": -0.26, "least_direct_gap_slope_with_log_volume_eV": -0.21, "log_moment_slope_with_log_volume": 0.48, "hydrostatic_bulk_modulus_GPa": 55.0}, "ground_state": {"method": "r²SCAN", "program": "dft", "energy_above_hull_meV_per_atom": 0, "band_gap_eV": 0.6, "magnetic_order": "ferrimagnetic"}, "notes_on_the_results": {"notes": ["With 2% less and more volume (steps of 0.02 in ln V), and the shape and atoms relaxed, in the same magnetic order, the pressure changes by +1.18 and −1.02 GPa, which is a bulk modulus of 55.0 GPa. Each 1% of volume changes a by 0.49% and c by 0.03%.", "The r²SCAN gap changes by +5 meV when squeezed and by −6 meV when stretched, so dE/d ln V is −0.26 eV and dE/dP is 4.8 meV per GPa.", "The least direct gap changes by +4 meV when squeezed and by −5 meV when stretched, so its dE/d ln V is −0.21 eV and its dE/dP is 3.8 meV per GPa.", "The integral of the spin density's size, which is 0.23 μB per atom, changes by −0.97% when squeezed and by +0.95% when stretched, so d ln m/d ln V is 0.48. The net moment doesn't change.", "A slope of under 1 eV in the volume is within the method's error, so even its sign is unsure.", "The remaining notes are on the crystal's structure and ground state.", "In its magnetic order, a distortion shifts atoms by up to 0.02 Å, which is averaged out in the structure that is given.", "Without a U, the gap in r²SCAN of a compound with moments on an open d shell can be several times too narrow.", "The ground state leaves out spin–orbit coupling, which is strong on Ru, and can change or remove the moments, and with them the order and any gap."]}, "run_times": {"this_property": ["r²SCAN relaxation in a fixed cell, 9 runs (24 atoms, 160 k-points, spin-polarised): from 3.5 min (2 steps) to 8.4 min (6 steps) on 16 vCPUs (Intel Xeon), summing to 48 min.", "r²SCAN single point with band energies, 3 runs (24 atoms, 160 k-points, spin-polarised): from 95 s (bands at 58 k-points) to 2.3 min (bands at 57 k-points) on 16 vCPUs (Intel Xeon), summing to 5.6 min.", "Together these used 14 vCPU-hours."]}}